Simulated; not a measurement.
{"formula": "LiTlCaF6", "space_group": "P4_2nm", "property": "relaxed structure and formation energy", "method": {"name": "r²SCAN", "program": "our DFT code", "known_error": "On oxides and halides in our tests, it missed measured formation enthalpies by 0.07 eV per atom and volumes by 1% on average. Its competing phases and elements may have used any of our builds. Put on one zero, their energies agreed within 0.13 meV per atom in nine of ten, but about one magnetic run in fifty ended in another state."}, "notes": ["A learned potential took the relaxation's first steps, and DFT finished it. No distortion of lower symmetry was looked for, except any that an order of spins or orbitals brings, so the crystal may be unstable against one.", "The values with spin–orbit coupling rest on a further run, with no atom moved. All the others leave it out. In our tests on six compounds, our DFT code and VASP differed by 0.01 eV per atom on average in the coupling's effect on the formation energy.", "The hull is built from a list of measured and predicted phases of these elements, in the same method. Most of those were relaxed by a learned potential and then loosely by DFT, which in a few left the potential's cell as it was.", "Without spin–orbit coupling, which lowers free atoms of Tl, Pb, Bi and Po, the cohesive energy is too high.", "A label such as F1 counts that element's sites, in the structure's order.", "The formation energy is relative to bcc Li, hcp Tl, fcc Ca and F₂ molecules.", "Our list of phases has no other structure of this formula, so none was compared.", "The gap of a halide in r²SCAN is typically 25 to 35% too narrow, by our tests."], "values": {"formation_energy_eV_per_atom": -2.969, "energy_above_hull_meV_per_atom": 65, "cohesive_energy_eV_per_atom": 4.19, "band_gap_eV": 4.3, "gap_is_direct": false, "least_direct_gap_eV": 4.41, "density_g_per_cm3": 4.8, "volume_Å3_per_atom": 14.05, "magnetic_order": "none", "formation_energy_with_spin_orbit_eV_per_atom": -2.955, "band_gap_with_spin_orbit_eV": 4.27, "least_direct_gap_with_spin_orbit_eV": 4.39, "dimensions_of_bonding": 3, "is_polar": true, "nearest_neighbours_Å": {"Li–F": 2.08, "Tl–F": 2.17, "Ca–F": 2.23}, "neighbours": {"Li": "6 F (2 at 2.08 and 4 at 2.10 Å) [LiF₆ octahedron, angles 77 to 101°]", "Tl": "6 F (2 at 2.17 and 4 at 2.18 Å) [TlF₆ octahedron, angles 74 to 101°]", "Ca": "6 F (2 at 2.23, 2 at 2.24 and 2 at 2.27 Å) [CaF₆ octahedron, angles 75 to 103°]", "F1": "1 Li at 2.10 Å, 1 Tl at 2.18 Å and 1 Ca at 2.23 Å", "F2": "1 Li at 2.10 Å, 1 Tl at 2.17 Å and 1 Ca at 2.24 Å", "F3": "1 Li at 2.08 Å, 1 Tl at 2.18 Å and 1 Ca at 2.27 Å"}, "shortest_distances_of_other_pairs_Å": {"Li–Ca": 3.37, "Tl–Ca": 3.37, "Li–Tl": 3.38}, "lowest_mixture_of_other_formulas": [{"formula": "LiTlF4", "space_group": "I4_1/a", "share_of_atoms": 0.667, "formation_energy_eV_per_atom": -2.429, "structure_is_from": "OQMD"}, {"formula": "CaF2", "space_group": "Fm-3m", "share_of_atoms": 0.333, "formation_energy_eV_per_atom": -4.245, "structure_is_from": "the Materials Project"}], "energy_above_that_mixture_meV_per_atom": 65}, "structure": {"cell": {"a": 5, "c": 10.115}, "sites": [["Li", "2a", 0, 0, 0], ["Tl", "2a", 0, 0, 0.3339], ["Ca", "2a", 0, 0, 0.667], ["F", "4c", 0.1853, 0.1853, 0.1619], ["F", "4c", 0.1937, 0.1937, 0.8427], ["F", "4c", 0.2055, 0.2055, 0.4946]], "relaxed_in": "r²SCAN", "before_relaxation": {"source": "a calculated one from the Alexandria database", "space_group": "P4_2nm", "cell": {"a": 5.082, "c": 10.266}, "sites": [["Li", "2a", 0, 0, 0], ["Tl", "2a", 0, 0, 0.3341], ["Ca", "2a", 0, 0, 0.6665], ["F", "4c", 0.1858, 0.1858, 0.1629], ["F", "4c", 0.1939, 0.1939, 0.8409], ["F", "4c", 0.2036, 0.2036, 0.4948]]}}, "notes_on_the_results": {"notes": ["Through its 6 F, Li shares edges with 1 Tl and 1 Ca, and corners with 4 Tl and 4 Ca. Through its 6 F, Tl shares edges with 1 Li and 1 Ca, and corners with 4 Li and 4 Ca. Through its 6 F, Ca shares edges with 1 Li and 1 Tl, and corners with 4 Li and 4 Tl.", "No moments survive from a start with parallel spins.", "The band gap is indirect, from R to Γ. The least direct gap lies at Γ."]}, "run_times": {"relaxation_and_ground_state": ["The learned potential PET-MAD, first guess at the structure, which DFT may not use (18 atoms): 10 s on 4 vCPUs (AMD EPYC).", "Our DFT code, r²SCAN single point, 3 runs (18 atoms): from 9 s (32 k-points) to 17 s (144 k-points) on 4 vCPUs (Intel Xeon), summing to 41 s.", "Our DFT code, r²SCAN relaxation (18 atoms, 75 k-points, 5 steps): 12 s on 16 vCPUs (Intel Xeon).", "Our DFT code, r²SCAN single point with band energies (18 atoms, 75 k-points, bands at 43 k-points): 11 s on 16 vCPUs (Intel Xeon).", "Our DFT code, r²SCAN single point with band energies, 3 runs (18 atoms, 75 k-points): from 12 s (bands at 7 k-points) to 17 s (bands at 15 k-points) on 4 vCPUs (Intel Xeon), summing to 42 s.", "Our DFT code, r²SCAN+SOC single point with band energies (18 atoms, 32 k-points, bands at 12 k-points): 15 s on 16 vCPUs (Intel Xeon).", "Together these used 16 vCPU-minutes."]}}